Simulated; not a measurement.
{"material": "amorphous Cu₆₄La₂₃Ti₁₃", "nominal_atomic_percent": {"Cu": 64.0, "La": 23.0, "Ti": 13.0}, "how_its_cells_were_made": "The learned potential PET-MAD-S 1.6 cooled 6 melts of about 100 atoms (starting temperature 1500 to 1600 K) at 12 to 13 K/ps, with its pressure corrected to DFT's, to 45% of their starting temperature, and then to 300 K in a few ps. VASP, in r²SCAN at one k-point, without spin, then relaxed each glass's atoms and volume at 0 K. So fast a quench leaves more disorder than a real glass has, and the composition may really crystallise or unmix.", "cell": "Number 6 of 6. One cell's values scatter about the glass's.", "atoms_in_the_cell": {"Cu": 65, "La": 23, "Ti": 13}, "structure": {"method": "A learned potential's quench, relaxed in r²SCAN by VASP.", "cubic_cell_side_angstrom": 12.248, "positions_angstrom": {"Cu": [[4.55, 10.6, 1.47], [7.39, 0.8, 4.06], [5.3, 0.29, 0.29], [2.21, 9.01, 2.36], [0.07, 4.82, 4.59], [2.57, 8.27, 9.9], [1.27, 11.3, 2.31], [12.07, 4.28, 10.55], [4.9, 8.28, 9.54], [7.33, 8.07, 9.94], [5.83, 4.68, 7.44], [0.79, 7.57, 8.45], [10.74, 9.72, 5.38], [9.19, 0.66, 5.91], [10.07, 6.02, 4.0], [5.35, 7.82, 5.1], [5.66, 6.02, 9.55], [8.26, 4.54, 7.01], [3.21, 0.67, 8.0], [1.31, 10.07, 8.69], [4.69, 2.53, 7.53], [4.96, 2.53, 11.96], [5.98, 8.7, 1.09], [0.8, 8.95, 6.42], [11.55, 2.32, 5.92], [4.84, 3.63, 5.37], [9.83, 4.2, 9.52], [2.83, 8.7, 4.87], [11.87, 3.12, 8.34], [4.53, 4.64, 11.1], [3.65, 4.32, 1.07], [7.41, 9.18, 5.95], [11.11, 8.98, 7.91], [11.49, 2.1, 1.54], [9.14, 10.57, 6.99], [12.1, 11.25, 10.43], [8.04, 5.51, 2.8], [0.04, 0.11, 0.4], [1.05, 6.45, 10.81], [8.67, 10.87, 4.45], [7.08, 0.05, 10.52], [8.18, 8.81, 12.23], [7.06, 11.74, 6.19], [1.67, 6.53, 6.15], [1.79, 0.56, 4.54], [7.3, 1.88, 0.1], [5.04, 0.45, 2.79], [4.19, 6.02, 6.3], [0.86, 10.4, 4.49], [4.33, 0.29, 10.42], [0.2, 8.82, 10.54], [8.79, 8.24, 7.87], [10.13, 6.87, 1.55], [3.92, 2.62, 9.76], [5.77, 6.56, 2.71], [0.66, 2.62, 3.66], [2.16, 4.15, 11.37], [3.39, 2.35, 3.83], [8.1, 5.97, 8.91], [8.54, 6.88, 5.83], [4.59, 8.76, 3.05], [0.66, 7.74, 0.64], [9.0, 1.55, 1.95], [8.27, 0.38, 8.31], [6.11, 10.74, 4.03]], "La": [[2.0, 3.14, 6.29], [2.31, 10.5, 11.88], [10.31, 6.93, 10.7], [8.06, 8.28, 3.25], [0.39, 4.78, 1.35], [6.94, 6.09, 12.16], [6.04, 3.24, 2.58], [11.14, 0.14, 3.66], [7.05, 3.16, 9.68], [11.06, 9.81, 1.12], [1.34, 1.53, 9.98], [9.45, 10.38, 9.98], [2.52, 1.51, 1.26], [10.18, 1.49, 11.05], [9.47, 3.3, 4.33], [2.84, 5.28, 8.78], [0.05, 7.68, 3.77], [9.47, 4.07, 0.63], [3.21, 5.79, 3.68], [3.62, 7.24, 0.23], [11.03, 5.83, 7.09], [11.81, 11.98, 7.32], [7.58, 11.44, 1.43]], "Ti": [[3.42, 10.95, 3.82], [4.71, 0.65, 5.44], [6.69, 10.06, 8.46], [6.93, 2.3, 6.31], [6.64, 5.44, 5.12], [9.58, 2.41, 7.63], [2.49, 11.1, 6.43], [3.22, 8.3, 7.32], [5.73, 0.29, 8.21], [6.32, 7.36, 7.47], [5.0, 10.15, 6.28], [3.92, 10.51, 8.86], [5.81, 10.17, 11.11]]}}, "density": {"method": "The volume that VASP's r²SCAN gave after the learned potential's quench.", "known_error": "Against 31 measured amorphous metals it was 3% high on average, and its root-mean-square error in a change was 9%.", "g_per_cm3": 7.18}, "resistivity": {"method": "Calculated by the Kubo–Greenwood formula, in r²SCAN without spin, by our plane-wave PAW DFT code, at 500 eV on a shifted 3×3×3 mesh. The formula's delta function is broadened to a half-width of 0.1 eV at 1/e of its height. The conductivity is averaged over the axes. The structure is VASP's relaxed one, with no thermal motion, so the temperature enters only by the Fermi function. Spin–orbit coupling, localisation beyond the cell, and a real sample's impurities, voids and surfaces are left out.", "known_error": "It narrowly missed our bar on 93 measured amorphous metals with under 40% of Mn, Fe and Co. It was about 10% low on average, and the root-mean-square error of the logarithm was 26% (32% among films), against 53% for one constant. By a split made afterwards, the 71 that are based on transition metals give 21% against 28%, with 83% of clearly different pairs in the right order, where our bar is 85%. All ten that measure over 300 µΩ cm came out at 0.4 to 0.7 of that. Only one of the 93 held nitrogen, and none was a boride or phosphide of an early transition metal.", "at_300_k_microohm_cm": 160.0, "at_other_broadenings_microohm_cm": {"0.05 eV": 169.0, "0.2 eV": 153.0, "0.4 eV": 152.0}, "notes_on_the_results": {"cautions": ["Among the checked alloys that were calculated at 100 to 200 µΩ cm, one constant did as well as this method (22%), so a small difference from another such alloy may not be real."]}}, "density_of_states": {"method": "Our sums over the same levels, in r²SCAN without spin, by our plane-wave PAW DFT code, each broadened by exp(−x²/s²) with s = 0.15 eV, and counting both spins.", "known_error": "It wasn't checked against measurements. A measured Sommerfeld coefficient is larger than the bare one, by the electrons' coupling to vibrations and spins.", "at_the_fermi_level_per_ev_and_atom": 0.74}, "run_times": ["r²SCAN ground state and Kubo–Greenwood sums in our DFT code (101 atoms): 453 s on 16 vCPUs (AMD EPYC)."]}